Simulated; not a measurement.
{"material": "amorphous SiO₂/largely crystalline HfO₂ with an oxide layer of 50% Cs and 50% Gd", "family": "dipole layers between amorphous silica and largely crystalline hafnia", "design": {"dopant": "Gd", "codopant": "Cs", "share": 50}, "added_cations_1e14_per_cm2": {"Cs": 3.63, "Gd": 3.63}, "method": "Learned potentials made this structure. NEP89 quenched the two films, and PET-MAD relaxed them, and then, with every mass set to 25 u, melted the middle of the stack at 5000 K, held it at 3200 K for 4.5 ps, cooled it to 1400 K in 9 ps and then to 100 K, and relaxed it. r²SCAN in VASP at 420 eV (PAW, Γ point, dipole correction) then relaxed it for up to 12 steps, towards 0.12 eV/Å. Atoms tagged 0 stayed where the potentials put them, and those tagged 2 moved as one body. A threshold shift is the vacuum step of a blank, which is the same stack with a layer of HfO₂, less this stack's. The learned potential is poor for open 4f shells, so it melted Y in place of Gd, and only the DFT relaxation tells the two apart. There Gd is trivalent, with its 4f electrons held in the core, so their levels are left out of the gap. Our DFT code has no PAW file of Eu, Gd or Yb with 4f in the core, so VASP calculated these cells. The undoped ones are our DFT code's.", "check_against_measurements": "This method missed its check: for six elements, differences between mean shifts were 0.32 V off, where 0.25 was allowed and predicting no change gives 0.44. That supports a large change's direction, and not its size. The other quantities are unchecked. No measured shift was compared for Cs. Measured with Gd alone, in other stacks: about −0.35 V from a cap of unknown dose, though +0.11 V without the gate's silicon overlayer (Caraveo-Frescas et al., Applied Physics Letters, 2012).", "limits": "There is no silicon channel, gate metal or fixed charge, and the layer was put at the interface by hand. The potentials have no explicit long-range electrostatics. PET-MAD's energies favour large dipoles more than r²SCAN's do, so it probably exaggerates differences between layers. The slab's free faces can set its gap. The melt's height is fixed by an assumed volume for each oxide, which the added thickness mostly repeats.", "note": "This is one small glass. Its step scatters from glass to glass by 0.6 to 1.2 V, depending on the layer, so only the mean of many is a prediction. A state's shares are of its weight inside VASP's PAW spheres, and another division would give other shares.", "zero_of_the_shifts": "The blank only adds HfO₂ to HfO₂, which should shift nothing, yet its vacuum step lies 0.26 ± 0.05 V from that of the stack with no layer, for an unknown cause. So the zero of these shifts is unsure by about that much, and those from the blank were mostly more negative than the measured ones.", "threshold_shift_of_all_cells_V": {"mean": -1.103, "standard_error": 0.09, "cells": 126, "mean_from_the_stack_with_no_layer": -0.842}, "r2SCAN": {"vacuum_step_hafnia_less_silica_eV": -1.447, "slab_gap_eV": 3.379, "highest_filled_state_shares": {"Si": 0.01, "O": 0.95, "Hf": 0.0, "Cs": 0.04, "Gd": 0.0}, "lowest_empty_state_shares": {"Si": 0.0, "O": 0.15, "Hf": 0.85, "Cs": 0.0, "Gd": 0.0}, "threshold_shift_V": -0.247, "largest_force_left_eV_per_angstrom": 0.244, "dopants": {"Cs": {"effective_coordination_number": 6.14, "oxygen_bond_angstrom": 3.084, "share_of_its_oxygens_on_Si": 0.7, "share_of_its_oxygens_on_Hf": 0.44}, "Gd": {"effective_coordination_number": 4.72, "oxygen_bond_angstrom": 2.237, "share_of_its_oxygens_on_Si": 0.5, "share_of_its_oxygens_on_Hf": 0.61}}, "Si_O_Si_bridges": 41, "oxygens_on_one_Si": 14, "O_O_bonds": 0}, "structure_from_the_learned_potentials": {"cell_angstrom": [10.5, 10.5, 30.0], "elements": "Si O O O O O Si O O O O O Si Si O Si O O O Si O O O Si O Si Si Si O O Si Si O Si Si Si O O O Si Si O Si O O Si O O O O O Si O Si O O O O Si O Si O Si O O O O O O O O O O O O O O O Hf Hf O O O O O Hf Hf Hf Hf O O O O O O O Hf O Hf Hf O Hf O Hf Hf O O O O O Hf O O O O O O Hf O O O Hf O O Hf Hf O Hf O O Hf O Hf Hf O Hf O O O O O O Hf Hf Cs O Gd O O Gd O Gd O Gd O O Cs O Cs Cs", "tags": "1101111100111111100001001000011101100010000010000010101010100010111001111112221212212121112122112122222122211121121221121211111222122122111222111111111111111111", "positions_angstrom": [[9.782, 0.567, 11.522], [2.011, 1.997, 17.109], [5.498, 1.942, 7.883], [3.774, 6.084, 12.753], [9.548, 9.6, 11.098], [3.885, 7.637, 10.127], [2.673, 6.736, 9.544], [2.04, 1.176, 14.659], [8.62, 5.064, 6.784], [3.021, 6.167, 8.09], [2.275, 9.234, 13.459], [7.733, 4.935, 11.995], [5.318, 8.213, 10.751], [7.149, 1.493, 13.108], [3.739, 3.458, 11.976], [7.408, 4.587, 13.557], [5.366, 4.953, 10.714], [2.45, 4.68, 5.881], [6.457, 4.384, 8.112], [3.416, 8.642, 6.344], [3.221, 0.674, 7.523], [7.86, 5.768, 9.523], [1.993, 8.897, 7.14], [6.089, 3.212, 7.061], [7.312, 2.997, 13.813], [8.752, 9.887, 7.406], [2.376, 6.126, 6.575], [6.188, 8.374, 7.895], [5.011, 3.895, 6.058], [4.02, 1.657, 10.024], [3.928, 5.035, 11.547], [4.231, 1.913, 11.639], [9.232, 0.253, 6.106], [6.845, 5.657, 10.819], [1.002, 1.6, 15.869], [0.744, 7.982, 7.667], [3.233, 3.182, 7.876], [9.786, 8.64, 7.578], [1.23, 7.518, 9.232], [7.53, 5.58, 7.899], [8.826, 3.444, 6.685], [0.48, 1.343, 7.724], [0.002, 1.269, 6.164], [3.533, 9.895, 5.314], [2.632, 5.444, 10.556], [3.462, 3.5, 6.277], [7.404, 2.807, 6.213], [4.726, 8.61, 7.278], [8.807, 0.345, 8.725], [3.287, 2.171, 5.37], [8.563, 5.174, 14.579], [3.953, 1.818, 8.425], [0.537, 0.707, 12.608], [2.821, 0.724, 5.917], [3.17, 0.977, 12.385], [9.991, 2.781, 5.757], [5.744, 1.645, 12.215], [9.069, 2.975, 8.227], [9.679, 7.209, 17.353], [6.768, 6.92, 7.477], [9.789, 1.638, 8.784], [0.836, 6.633, 6.737], [1.977, 0.299, 13.276], [7.237, 9.408, 7.232], [4.968, 9.066, 12.036], [10.236, 1.707, 10.336], [8.468, 1.335, 12.187], [3.229, 7.18, 5.663], [1.272, 0.677, 5.403], [6.429, 7.133, 11.311], [6.161, 5.395, 14.168], [6.087, 8.79, 9.446], [0.712, 5.515, 20.164], [8.701, 5.471, 20.978], [9.022, 1.9, 20.91], [9.976, 5.414, 24.637], [1.919, 5.42, 24.676], [7.488, 3.672, 22.868], [2.56, 1.818, 19.009], [0.771, 0.164, 24.257], [3.73, 3.463, 18.829], [10.014, 3.663, 22.679], [1.921, 8.913, 24.676], [6.004, 8.811, 20.733], [4.721, 5.426, 24.618], [10.259, 0.0, 20.467], [3.352, 8.918, 23.141], [10.232, 3.82, 20.542], [10.184, 7.117, 20.597], [3.543, 8.918, 21.097], [4.723, 1.925, 24.619], [6.539, 0.586, 19.859], [10.013, 7.166, 22.68], [4.762, 7.17, 22.659], [0.26, 3.008, 15.502], [3.836, 1.888, 20.955], [8.604, 5.421, 23.164], [6.505, 3.437, 19.497], [8.604, 1.921, 23.164], [0.772, 7.166, 24.258], [7.49, 7.173, 22.868], [6.012, 0.174, 24.251], [4.721, 8.923, 24.615], [2.077, 9.025, 18.409], [0.773, 3.665, 24.258], [2.233, 0.166, 22.858], [4.761, 3.669, 22.663], [3.532, 7.592, 18.844], [9.018, 3.782, 18.891], [3.54, 5.45, 21.027], [6.014, 3.672, 24.251], [6.274, 7.243, 18.81], [5.542, 7.654, 15.441], [7.161, 5.423, 24.681], [1.133, 2.518, 20.227], [2.236, 3.669, 22.861], [9.977, 8.922, 24.636], [7.139, 6.45, 15.635], [7.152, 5.214, 17.146], [1.923, 1.915, 24.676], [6.778, 9.658, 17.567], [6.014, 7.173, 24.248], [3.77, 0.08, 18.857], [2.999, 9.11, 16.69], [4.682, 7.191, 20.478], [7.395, 5.39, 19.263], [10.397, 0.461, 16.113], [3.353, 1.918, 23.144], [7.164, 1.925, 24.686], [7.486, 0.175, 22.869], [4.7, 3.849, 20.501], [7.161, 8.924, 24.682], [3.352, 5.42, 23.144], [4.771, 10.5, 20.612], [2.233, 7.168, 22.856], [8.604, 8.924, 23.162], [8.84, 8.924, 21.011], [8.88, 7.233, 18.877], [1.173, 0.248, 19.061], [4.76, 0.171, 22.662], [9.981, 1.915, 24.632], [10.012, 0.162, 22.677], [7.445, 9.038, 19.372], [7.845, 1.927, 19.136], [2.305, 5.296, 17.128], [0.833, 8.686, 20.357], [8.322, 10.475, 16.174], [9.987, 5.698, 16.991], [7.908, 1.961, 17.129], [4.077, 8.031, 13.641], [8.944, 0.02, 18.954], [9.054, 3.823, 16.48], [8.614, 7.858, 16.262], [4.935, 8.542, 17.321], [0.524, 8.023, 17.635], [5.959, 5.537, 20.617], [10.371, 7.421, 12.186], [7.13, 0.48, 14.358], [0.608, 3.67, 12.607], [4.887, 2.272, 15.889]]}, "structure_after_r2SCAN": {"cell_angstrom": [10.5, 10.5, 30.0], "elements": "Si O O O O O Si O O O O O Si Si O Si O O O Si O O O Si O Si Si Si O O Si Si O Si Si Si O O O Si Si O Si O O Si O O O O O Si O Si O O O O Si O Si O Si O O O O O O O O O O O O O O O Hf Hf O O O O O Hf Hf Hf Hf O O O O O O O Hf O Hf Hf O Hf O Hf Hf O O O O O Hf O O O O O O Hf O O O Hf O O Hf Hf O Hf O O Hf O Hf Hf O Hf O O O O O O Hf Hf Cs O Gd O O Gd O Gd O Gd O O Cs O Cs Cs", "tags": "1101111100111111100001001000011101100010000010000010101010100010111001111112221212212121112122112122222122211121121221121211111222122122111222111111111111111111", "positions_angstrom": [[9.65, 0.663, 11.53], [1.727, 2.347, 16.941], [5.498, 1.942, 7.883], [3.609, 6.122, 12.7], [9.382, 9.686, 11.159], [3.831, 7.657, 10.137], [2.631, 6.754, 9.528], [1.928, 1.368, 14.578], [8.62, 5.064, 6.784], [3.021, 6.167, 8.09], [2.038, 9.36, 13.42], [7.57, 4.881, 11.913], [5.268, 8.248, 10.74], [7.04, 1.599, 13.06], [3.608, 3.5, 11.948], [7.23, 4.648, 13.484], [5.226, 5.012, 10.646], [2.45, 4.68, 5.881], [6.457, 4.384, 8.112], [3.416, 8.642, 6.344], [3.221, 0.674, 7.523], [7.808, 5.796, 9.525], [1.993, 8.897, 7.14], [6.089, 3.212, 7.061], [7.257, 3.071, 13.84], [8.752, 9.887, 7.406], [2.376, 6.126, 6.575], [6.188, 8.374, 7.895], [5.011, 3.895, 6.058], [3.984, 1.679, 10.018], [3.804, 5.064, 11.508], [4.12, 1.966, 11.624], [9.232, 0.253, 6.106], [6.726, 5.672, 10.766], [0.809, 1.897, 15.665], [0.744, 7.982, 7.667], [3.233, 3.182, 7.876], [9.786, 8.64, 7.578], [1.202, 7.538, 9.227], [7.53, 5.58, 7.899], [8.826, 3.444, 6.685], [0.48, 1.343, 7.724], [0.002, 1.269, 6.164], [3.533, 9.895, 5.314], [2.525, 5.453, 10.507], [3.462, 3.5, 6.277], [7.404, 2.807, 6.213], [4.726, 8.61, 7.278], [8.807, 0.345, 8.725], [3.287, 2.171, 5.37], [8.342, 5.402, 14.433], [3.953, 1.818, 8.425], [0.377, 0.859, 12.615], [2.821, 0.724, 5.917], [3.055, 1.004, 12.326], [9.991, 2.781, 5.757], [5.624, 1.781, 12.223], [9.069, 2.975, 8.227], [9.384, 7.399, 17.147], [6.768, 6.92, 7.477], [9.789, 1.638, 8.784], [0.836, 6.633, 6.737], [1.82, 0.436, 13.239], [7.237, 9.408, 7.232], [4.904, 9.147, 11.989], [10.201, 1.734, 10.33], [8.334, 1.492, 12.099], [3.229, 7.18, 5.663], [1.272, 0.677, 5.403], [6.339, 7.138, 11.324], [5.918, 5.379, 14.055], [6.071, 8.775, 9.443], [0.335, 5.76, 19.987], [8.321, 5.728, 20.74], [8.638, 2.141, 20.681], [9.581, 5.673, 24.374], [1.524, 5.678, 24.413], [7.092, 3.93, 22.605], [2.21, 2.083, 18.826], [0.376, 0.423, 23.994], [3.358, 3.743, 18.621], [9.618, 3.922, 22.416], [1.525, 9.172, 24.413], [5.601, 9.069, 20.494], [4.325, 5.684, 24.355], [9.896, 0.25, 20.218], [2.956, 9.177, 22.879], [9.86, 4.072, 20.318], [9.813, 7.362, 20.36], [3.152, 9.184, 20.837], [4.327, 2.184, 24.357], [6.172, 0.818, 19.612], [9.618, 7.424, 22.417], [4.366, 7.429, 22.396], [0.09, 3.281, 15.184], [3.453, 2.136, 20.707], [8.209, 5.68, 22.901], [6.132, 3.676, 19.277], [8.208, 2.18, 22.901], [0.376, 7.425, 23.996], [7.094, 7.432, 22.606], [5.617, 0.432, 23.988], [4.325, 9.182, 24.353], [1.732, 9.275, 18.205], [0.377, 3.924, 23.996], [1.838, 0.424, 22.595], [4.366, 3.928, 22.4], [3.166, 7.816, 18.628], [8.653, 4.01, 18.683], [3.173, 5.708, 20.789], [5.618, 3.931, 23.988], [5.943, 7.468, 18.647], [5.215, 7.721, 15.292], [6.765, 5.682, 24.418], [0.741, 2.771, 19.992], [1.84, 3.928, 22.598], [9.581, 9.18, 24.373], [6.854, 6.606, 15.443], [6.859, 5.43, 16.966], [1.527, 2.174, 24.413], [6.46, 9.849, 17.366], [5.618, 7.432, 23.985], [3.412, 0.34, 18.617], [2.642, 9.339, 16.486], [4.314, 7.424, 20.251], [7.034, 5.615, 19.058], [10.196, 0.785, 15.963], [2.957, 2.177, 22.881], [6.768, 2.184, 24.423], [7.09, 0.434, 22.607], [4.334, 4.11, 20.269], [6.765, 9.183, 24.419], [2.956, 5.679, 22.881], [4.397, 10.747, 20.363], [1.837, 7.427, 22.594], [8.208, 9.183, 22.899], [8.462, 9.17, 20.775], [8.55, 7.446, 18.642], [0.84, 0.506, 18.859], [4.365, 0.43, 22.4], [9.585, 2.174, 24.369], [9.616, 0.42, 22.414], [7.076, 9.276, 19.179], [7.468, 2.176, 18.937], [2.096, 5.543, 16.724], [0.433, 8.937, 20.103], [8.151, 10.628, 16.093], [9.747, 5.892, 16.82], [7.591, 2.16, 16.953], [3.832, 8.119, 13.521], [8.594, 0.254, 18.717], [8.835, 3.968, 16.273], [8.317, 8.0, 16.028], [4.594, 8.75, 17.12], [0.177, 8.297, 17.404], [5.582, 5.77, 20.39], [10.144, 7.566, 12.399], [6.994, 0.536, 14.252], [0.358, 3.858, 12.314], [4.637, 2.47, 15.753]]}, "run_times": ["melt and quench of 2 cells with the learned potential PET-MAD, 64 runs (160 atoms): 2,176 to 5,678 s each on 4 vCPUs (AMD EPYC, Intel Xeon).", "r²SCAN relaxation in VASP, 126 runs (160 atoms): 1,190 to 7,216 s each on 16 vCPUs (AMD EPYC, Intel Xeon).", "HSE06 single point in VASP, 4 runs (160 atoms): 1,273 to 1,780 s each on 16 vCPUs (AMD EPYC, Intel Xeon)."]}